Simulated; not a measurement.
{"material": "amorphous Al₂O₃", "defect": "Ir in place of Al", "method": "These results are calculated by density functional theory, in the hybrid HSE06 unless a key names another functional. The film is modelled by 6 periodic cells, with no surface, which were chosen from 8 for a low energy and a wide gap. First the learned potential PET-MAD-S 1.6 quenched them from the melt at about 60 K/ps, with springs to keep hot anions from pairing. r²SCAN then aged each by keeping whichever of over 100 local disturbances lowered it, and r²SCAN+rVV10 relaxed it to zero stress. Plain r²SCAN then relaxed its atoms once more. Each site is a random Al atom of a cell. The film only relaxes about the defect, and isn't melted or annealed with it, so an impurity that was there during growth may be bonded otherwise. Our plane-wave PAW DFT code relaxed each charge at fixed volume and spin, first in r²SCAN (500 eV) from distorted starts and from the neighbouring charges' structures, and then in HSE06 (450 eV) from the best of those, at the k-point (¼, ¼, ¼), with Γ too for the band edges. Spin–orbit coupling and zero-point motion are left out. Charged cells have Kumagai and Oba's correction, and vertical levels that of Gake et al., both in our own code, with the film's dielectric constants from perturbation theory in r²SCAN, at Γ in one to three of its cells.", "known_error": "In our tests, mostly on vacancies, H and main-group guests in oxides and nitrides, a site's thermodynamic level in HSE06 moved by 0.05 eV in VASP at the same structures (root mean square), by 0.2 in a cell four times as large, and by 0.2 with 60% more starts, which moved a mean of six sites by 0.1. Most hardly moved, and a few by 1 eV or more. Those starts moved HSE06's vertical levels by 0.4 eV, and formation energies in both HSE06 and r²SCAN by 0.2, apart from two sites in Si₃N₄. Where we compared them, HSE06's gaps of such cells lay from about 1.5 eV under measured ones (SiO₂ and AlN) to about 1 over (Nb₂O₅), so whether a level near an edge is in a real film's gap isn't settled.", "check_against_measurements": "In HSE06, eleven vertical levels in amorphous oxides were 0.9 eV from measured absorption, photoemission and detrapping energies (root mean square), which misses our bar of 0.6, though an absorption also has the attraction that these leave out. The error in a change was 1.2 eV, against 2.1 for predicting none. HSE06's thermodynamic levels in two silicate glasses failed against redox potentials in melts: under 80% of pairs were in order, and changes were worse than predicting none. A melt compensates each charge and these cells don't, and the errors follow the defect's charge, by about 1 eV for each unit.", "definitions": "A level is the Fermi level at which two relaxed charges are equal in energy, whatever barrier lies between them. A vertical level keeps the atoms of its first charge, and has no attraction between electron and hole. Each method's edges are its own highest filled and lowest empty levels of the same cell with nothing added. They can be tail states, and they and the film's own traps can lie on the miscoordinated atoms that a fast quench leaves. U is the level at which a charge gains an electron less that at which it loses one. It is given only at sites where every carrier is on or beside the defect, and the spin on the Ir changes in both steps with no bond between anions made or broken, so its mean needn't be the difference of the mean levels. A carrier counts as spread if under about half of it lies in a sphere of 15 atoms' volume. So small a cell can't hold a shallow, hydrogen-like state. A state with no unpaired electron is spin-restricted. Each method has its own state of each charge, which is the lowest that it found, except that one with a spread carrier has to be 0.7 eV lower to count, and one with a carrier trapped elsewhere 0.5 eV. Charges that weren't tried can be lower, as the film itself can trap further carriers. A bond is any contact within 0.45 Å of the covalent radii's sum that no third atom bridges at over 80°. Formation energies have the Fermi level at the method's own valence edge, and exchange atoms with fcc Ir and fcc Al. They leave out what the glass itself gained, where undoing the defect shows a gain. If the Ir held all the change, its formal valence would be the charge plus 3. An atom's spin or share is that in its Voronoi cell.", "charges_tried": ["+2", "+1", "0", "−1", "−2"], "site": "2 of 6", "place_angstrom": [4.94, 3.39, 0.65], "bonds_of_the_Al_that_was_there_in_r2scan": "O at 1.72, O at 1.80, O at 1.83, O at 1.85 Å", "the_host_cells_atoms_by_number_of_bonds_in_r2scan": {"Al": {"4": 15, "5": 23, "6": 6}, "O": {"3": 53, "4": 13}}, "structure_before_relaxing_made_from_the_r2scan_host": {"lattice_angstrom": [[10.613, 0.201, -0.081], [0.205, 10.437, 0.081], [-0.082, 0.079, 10.507]], "positions_angstrom": {"Al1": [0.09, 1.56, 0.84], "Al2": [10.36, 4.73, 2.03], "Al3": [6.08, 9.12, 5.41], "Al4": [9.08, 7.19, 0.72], "Al5": [10.92, 10.19, 6.19], "Al6": [1.1, 4.56, 4.69], "Al7": [6.62, 8.23, 0.24], "Al8": [9.06, 8.56, 5.36], "Al9": [1.17, 6.33, 0.69], "Al10": [4.14, 3.89, 6.07], "Al11": [7.08, 5.2, 1.77], "Al12": [8.58, 2.74, 2.85], "Al13": [2.58, 0.48, 10.49], "Al14": [9.51, 4.34, 10.03], "Al15": [2.22, 7.5, 3.26], "Al16": [2.23, 0.08, 2.8], "Al17": [2.49, 2.92, 2.47], "Al18": [5.13, 1.25, 6.06], "Al19": [7.21, 7.86, 8.08], "Al20": [0.53, 5.56, 7.91], "Al21": [8.42, 10.6, 7.16], "Al22": [1.73, 3.21, 9.79], "Al23": [7.7, 0.56, 4.2], "Al24": [4.23, 6.46, 1.15], "Al25": [4.42, 6.78, 4.52], "Al26": [8.57, 10.39, 1.24], "Al27": [3.4, 0.84, 7.99], "Al28": [3.11, 9.39, 5.75], "Al29": [7.22, 7.48, 3.51], "Al30": [3.38, 5.25, 9.05], "Al31": [4.31, 8.61, 8.99], "Al32": [5.32, 0.55, 1.58], "Al33": [9.28, 2.84, 5.79], "Al34": [1.35, 7.0, 5.89], "Al35": [0.6, 8.96, 0.97], "Al36": [8.89, 1.88, 8.99], "Al37": [0.77, 8.59, 8.83], "Al38": [8.07, 4.79, 7.88], "Al39": [5.87, 0.5, 9.29], "Al40": [1.98, 2.05, 5.36], "Al41": [5.67, 2.74, 3.42], "Al42": [5.21, 6.2, 7.2], "Al43": [8.29, 5.3, 4.63], "O44": [8.32, 8.74, 7.01], "O45": [2.55, 9.13, 3.89], "O46": [5.61, 7.96, 4.1], "O47": [4.9, 7.86, 0.37], "O48": [7.68, 9.16, 4.2], "O49": [2.32, 1.61, 3.64], "O50": [1.3, 4.11, 2.92], "O51": [4.42, 4.56, 7.69], "O52": [2.65, 3.84, 5.13], "O53": [8.09, 3.51, 9.12], "O54": [4.93, 5.49, 5.53], "O55": [3.56, 0.18, 1.6], "O56": [6.92, 5.65, 3.52], "O57": [7.93, 7.68, 9.81], "O58": [6.89, 6.04, 7.9], "O59": [4.64, 10.19, 5.4], "O60": [0.76, 0.08, 1.77], "O61": [8.58, 7.0, 4.72], "O62": [9.1, 1.82, 7.19], "O63": [3.36, 1.94, 6.51], "O64": [9.35, 4.43, 3.54], "O65": [6.83, 9.94, 0.89], "O66": [7.57, 0.63, 8.7], "O67": [8.4, 4.39, 6.17], "O68": [5.33, 2.82, 5.15], "O69": [6.1, 9.01, 8.99], "O70": [10.71, 7.76, 10.08], "O71": [4.14, 6.87, 8.51], "O72": [3.13, 7.54, 5.64], "O73": [3.75, 6.57, 2.88], "O74": [10.49, 2.8, 9.6], "O75": [10.85, 8.54, 5.49], "O76": [1.85, 2.16, 0.93], "O77": [9.48, 8.92, 1.32], "O78": [8.15, 2.31, 4.53], "O79": [1.4, 6.33, 4.22], "O80": [1.78, 4.55, 8.55], "O81": [2.77, 6.14, 10.64], "O82": [0.5, 5.4, 6.19], "O83": [0.35, 2.83, 5.37], "O84": [1.73, 7.82, 1.67], "O85": [5.88, 7.9, 6.69], "O86": [1.59, 0.27, 5.76], "O87": [7.36, 7.29, 1.71], "O88": [10.36, 6.49, 1.81], "O89": [0.6, 4.6, 0.35], "O90": [8.48, 0.91, 2.59], "O91": [5.16, 1.19, 7.84], "O92": [9.6, 5.42, 8.55], "O93": [9.32, 0.88, 0.03], "O94": [9.36, 10.47, 5.44], "O95": [4.26, 3.12, 2.33], "O96": [1.21, 7.22, 7.77], "O97": [6.96, 3.41, 2.33], "O98": [9.81, 3.02, 1.61], "O99": [6.74, 0.37, 5.86], "O100": [2.28, 1.61, 9.1], "O101": [5.49, 5.13, 0.93], "O102": [5.94, 1.0, 3.18], "O103": [5.6, 1.76, 0.26], "O104": [8.56, 5.19, 0.74], "O105": [3.3, 9.5, 7.62], "O106": [3.5, 3.78, 10.14], "O107": [4.25, 10.33, 9.73], "O108": [1.6, 9.6, 10.1], "O109": [10.49, 9.99, 7.86], "Ir110": [4.94, 3.39, 0.65]}}, "gap_in_hse06_ev": 5.55, "gap_in_r2scan_ev": 4.45, "levels": [{"charges": "+2/+1", "above_valence_edge_in_hse06_ev": 0.26, "below_conduction_edge_in_hse06_ev": 5.29, "above_valence_edge_in_r2scan_ev": -0.3}, {"charges": "+1/0", "above_valence_edge_in_hse06_ev": 1.87, "below_conduction_edge_in_hse06_ev": 3.68, "above_valence_edge_in_r2scan_ev": 1.1}, {"charges": "0/−1", "above_valence_edge_in_hse06_ev": 3.32, "below_conduction_edge_in_hse06_ev": 2.23, "above_valence_edge_in_r2scan_ev": 2.6}, {"charges": "−1/−2", "above_valence_edge_in_hse06_ev": 4.85, "below_conduction_edge_in_hse06_ev": 0.71, "above_valence_edge_in_r2scan_ev": 3.82}], "vertical_levels": [{"from_charge": "+2", "to_charge": "+1", "above_valence_edge_in_hse06_ev": 1.45, "below_conduction_edge_in_hse06_ev": 4.11}, {"from_charge": "+1", "to_charge": "+2", "above_valence_edge_in_hse06_ev": -0.82, "below_conduction_edge_in_hse06_ev": 6.37, "notes_on_hse06": ["Here it lies within the valence band."]}, {"from_charge": "+1", "to_charge": "0", "above_valence_edge_in_hse06_ev": 3.13, "below_conduction_edge_in_hse06_ev": 2.42}, {"from_charge": "0", "to_charge": "+1", "above_valence_edge_in_hse06_ev": 0.43, "below_conduction_edge_in_hse06_ev": 5.12}, {"from_charge": "0", "to_charge": "−1", "above_valence_edge_in_hse06_ev": 4.5, "below_conduction_edge_in_hse06_ev": 1.06}, {"from_charge": "−1", "to_charge": "0", "above_valence_edge_in_hse06_ev": 2.16, "below_conduction_edge_in_hse06_ev": 3.39}, {"from_charge": "−1", "to_charge": "−2", "above_valence_edge_in_hse06_ev": 6.5, "below_conduction_edge_in_hse06_ev": -0.95, "notes_on_hse06": ["Here it lies within the conduction band."]}, {"from_charge": "−2", "to_charge": "−1", "above_valence_edge_in_hse06_ev": 2.16, "below_conduction_edge_in_hse06_ev": 3.4}], "u_by_charge_in_hse06_ev": {"+1": 1.61, "0": 1.45, "−1": 1.53}, "states_in_hse06": [{"charge": "+2", "unpaired_electrons": 2, "carriers": "on or beside the defect", "lowest_of_the_charges_tried_at_fermi_levels": "below 0.26 eV", "formation_energy_in_r2scan_ev": 7.31, "correction_included_in_hse06_ev": 1.33, "bonds_of_the_added_Ir": "O at 1.77, O at 1.93, O at 1.97, O at 1.99, O at 2.08 Å", "atoms_with_most_spin": [{"atom": "Ir110", "spin": 0.99}, {"atom": "O106", "spin": 0.67, "from_the_added_atom_angstrom": 1.8, "bonds": "Ir at 1.77, Al at 1.98 Å"}, {"atom": "O103", "spin": 0.13, "from_the_added_atom_angstrom": 1.9, "bonds": "Al at 1.82, Ir at 1.93, Al at 1.99 Å"}], "other_minima": [{"uncorrected_energy_over_this_in_hse06_ev": 0.06, "unpaired_electrons": 0}, {"uncorrected_energy_over_this_in_hse06_ev": 0.33, "unpaired_electrons": 4}], "unpaired_electrons_tried_in_either_method": [0, 2, 4], "starts": {"HSE06": 3, "r²SCAN": 19}, "largest_force_ev_per_angstrom": 0.018, "relaxed_positions_of_atoms_that_moved_over_0.15_angstrom": {"Al11": [7.17, 5.39, 1.84], "Al22": [1.47, 3.17, 9.74], "Al32": [5.34, 0.37, 1.65], "O65": [6.88, 9.8, 1.05], "O81": [2.83, 5.92, 10.7], "O101": [5.56, 5.34, 1.08], "O103": [5.72, 1.52, 0.29], "O106": [4.13, 3.75, 9.99], "Ir110": [5.49, 3.39, 0.67]}}, {"charge": "+1", "unpaired_electrons": 1, "carriers": "on or beside the defect", "lowest_of_the_charges_tried_at_fermi_levels": "above 0.26 eV and below 1.87 eV", "formation_energy_in_r2scan_ev": 7.01, "correction_included_in_hse06_ev": 0.44, "bonds_of_the_added_Ir": "O at 1.85, O at 1.95, O at 1.97, O at 2.00, O at 2.19 Å", "atoms_with_most_spin": [{"atom": "Ir110", "spin": 0.56}, {"atom": "O106", "spin": 0.27, "from_the_added_atom_angstrom": 1.9, "bonds": "Ir at 1.85, Al at 1.87, Al at 2.18 Å"}, {"atom": "O103", "spin": 0.1, "from_the_added_atom_angstrom": 1.9, "bonds": "Al at 1.80, Ir at 1.95, Al at 1.95 Å"}], "other_minima": [{"uncorrected_energy_over_this_in_hse06_ev": 0.29, "unpaired_electrons": 3}], "unpaired_electrons_tried_in_either_method": [1, 3, 5], "starts": {"HSE06": 2, "r²SCAN": 13}, "largest_force_ev_per_angstrom": 0.009, "relaxed_positions_of_atoms_that_moved_over_0.15_angstrom": {"Al11": [7.13, 5.34, 1.81], "Al32": [5.33, 0.4, 1.63], "O65": [6.87, 9.83, 1.01], "O97": [6.89, 3.41, 2.2], "O101": [5.49, 5.35, 1.08], "O103": [5.64, 1.53, 0.26], "O106": [3.72, 3.78, 10.15], "Ir110": [5.31, 3.4, 0.68]}}, {"charge": "0", "unpaired_electrons": 2, "carriers": "on or beside the defect", "lowest_of_the_charges_tried_at_fermi_levels": "above 1.87 eV and below 3.32 eV", "formation_energy_in_r2scan_ev": 8.11, "bonds_of_the_added_Ir": "O at 1.90, O at 1.97, O at 2.03, O at 2.22, O at 2.28 Å", "atoms_with_most_spin": [{"atom": "Ir110", "spin": 1.44}, {"atom": "O106", "spin": 0.2, "from_the_added_atom_angstrom": 1.9, "bonds": "Al at 1.83, Ir at 1.90, Al at 2.02 Å"}, {"atom": "O95", "spin": 0.16, "from_the_added_atom_angstrom": 2.3, "bonds": "Al at 1.74, Al at 1.74, Ir at 2.28 Å"}], "other_minima": [{"uncorrected_energy_over_this_in_hse06_ev": 0.03, "unpaired_electrons": 0}], "unpaired_electrons_tried_in_either_method": [0, 2, 4], "starts": {"HSE06": 2, "r²SCAN": 13}, "largest_force_ev_per_angstrom": 0.02, "relaxed_positions_of_atoms_that_moved_over_0.15_angstrom": {"O65": [6.87, 9.81, 1.04], "O95": [4.19, 3.28, 2.55], "O97": [6.88, 3.41, 2.2], "O101": [5.5, 5.36, 1.03], "O103": [5.7, 1.49, 0.19], "O106": [3.67, 3.78, 10.12], "Ir110": [5.34, 3.38, 0.6]}}, {"charge": "−1", "unpaired_electrons": 1, "carriers": "on or beside the defect", "lowest_of_the_charges_tried_at_fermi_levels": "above 3.32 eV and below 4.85 eV", "formation_energy_in_r2scan_ev": 10.7, "correction_included_in_hse06_ev": 0.05, "bonds_of_the_added_Ir": "O at 2.02, O at 2.04, O at 2.06, O at 2.24, O at 2.34 Å", "atoms_with_most_spin": [{"atom": "Ir110", "spin": 0.82}, {"atom": "O95", "spin": 0.12, "from_the_added_atom_angstrom": 2.3, "bonds": "Al at 1.72, Al at 1.73, Ir at 2.34 Å"}], "other_minima": [{"uncorrected_energy_over_this_in_hse06_ev": 0.99, "unpaired_electrons": 3}], "unpaired_electrons_tried_in_either_method": [1, 3], "starts": {"HSE06": 2, "r²SCAN": 15}, "largest_force_ev_per_angstrom": 0.011, "relaxed_positions_of_atoms_that_moved_over_0.15_angstrom": {"O65": [6.88, 9.78, 1.11], "O95": [4.16, 3.39, 2.64], "O101": [5.48, 5.39, 1.06], "O103": [5.74, 1.43, 0.14], "Ir110": [5.39, 3.37, 0.65]}}, {"charge": "−2", "unpaired_electrons": 2, "carriers": "on or beside the defect", "lowest_of_the_charges_tried_at_fermi_levels": "above 4.85 eV", "formation_energy_in_r2scan_ev": 14.52, "correction_included_in_hse06_ev": 0.44, "bonds_of_the_added_Ir": "O at 1.94, O at 2.00, O at 2.39, Al at 2.45 Å", "atoms_with_most_spin": [{"atom": "Ir110", "spin": 1.57}, {"atom": "O106", "spin": 0.13, "from_the_added_atom_angstrom": 1.9, "bonds": "Al at 1.80, Al at 1.85, Ir at 1.94 Å"}, {"atom": "O95", "spin": 0.12, "from_the_added_atom_angstrom": 2.4, "bonds": "Al at 1.73, Al at 1.74, Ir at 2.39 Å"}, {"atom": "O103", "spin": 0.11, "from_the_added_atom_angstrom": 2.0, "bonds": "Al at 1.82, Al at 1.83, Ir at 2.00 Å"}], "other_minima": [{"uncorrected_energy_over_this_in_hse06_ev": 0.05, "unpaired_electrons": 0}, {"uncorrected_energy_over_this_in_hse06_ev": 0.1, "unpaired_electrons": 2}], "unpaired_electrons_tried_in_either_method": [0, 2, 4], "starts": {"HSE06": 3, "r²SCAN": 16}, "largest_force_ev_per_angstrom": 0.037, "relaxed_positions_of_atoms_that_moved_over_0.15_angstrom": {"Al13": [3.17, 1.24, 10.64], "Al22": [1.66, 3.36, 9.82], "Al31": [4.24, 8.69, 9.11], "Al32": [5.52, 0.49, 1.64], "Al35": [0.68, 9.09, 0.94], "Al37": [0.58, 8.51, 8.82], "Al39": [5.95, 0.44, 9.17], "O55": [3.72, 0.25, 1.68], "O65": [6.92, 9.66, 1.25], "O70": [10.57, 7.48, 9.93], "O77": [9.57, 8.92, 1.18], "O95": [4.24, 3.33, 2.57], "O100": [2.35, 1.79, 9.11], "O101": [5.56, 5.44, 0.94], "O103": [6.23, 1.34, 0.19], "O106": [3.35, 3.98, 10.24], "O108": [1.42, 9.48, 9.96], "O109": [10.36, 9.92, 7.76], "Ir110": [4.97, 2.89, 0.33]}}]}